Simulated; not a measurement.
{"step": "Ti(HCl)(NH)Cl3* → Ti(NH)Cl3* + HCl*", "face": "TiN(100)", "about": "Part of a network of reactions for the thermal atomic layer deposition of TiN on itself. The slab was cut from the crystal at rev-vdW-DF2's lattice (a = 4.230 Å), and is 6.4 Å thick, with its lowest 50% of atoms held and N and Ti outermost. In rev-vdW-DF2 it had the lowest surface energy of 6 endings with the film's own formula, of 6 low-index faces that aren't polar, each in its smallest cell. In rev-vdW-DF2's tests of this slab with Cl, CO and an adatom, a finer k-mesh than the energies' moved an energy of adsorption by up to 0.03 eV (1.4%), a wider cell (where the site was the same) by 0.010 eV (0.5%), and more held layers by 0.12 eV (6.2%), where the percentages are of those energies' mean size. Its low work function can bring the program's warning of density in the vacuum, but 7.5 Å more vacuum moved the energies of NH₃, NH₂ and Br by under 0.001 eV (0.1% of their binding). Vibrations are taken on a rigid slab, so by the reduced mass the stretch of a bond to one of its N, other than H's, can be a quarter or more too low.", "method": "Plane-wave PAW DFT in our DFT code. rev-vdW-DF2 made the structures and vibrations, from starts that learned potentials proposed, and r²SCAN+rVV10, optB88-vdW and RPBE are single points on those structures. optB88-vdW is close kin to rev-vdW-DF2, so their agreement shows little, and RPBE has no dispersion, so it binds large fragments too weakly. A star marks what is adsorbed. Each fragment is alone in its cell on a clean face, where a film that grows is crowded and rough. Energies are electronic, with no zero-point energy unless they say so. The slab is Ti48N48, with its lowest 48 atoms held, in a cell of 1.07 nm² by 25 Å, with a dipole correction. Its k-mesh is 2×2 shifted for structures and 3×3 for energies, which are extrapolated from a Gaussian smearing of 0.2 eV. Each energy had a search for lower electronic states. rev-vdW-DF2's also tested for a magnet, and the other methods have spin only where it found one. Wavenumbers are with the slab held still, so by the reduced mass the stretch of a bond to one of its atoms is too low, by up to about half where that atom is much the lighter. Reactants and products are each at their lowest found, and apart, from runs that aren't among those timed here. Atoms count as bonded within 1.22 times the sum of their covalent radii plus 0.1 Å, and hollows of different stacking aren't told apart.", "search": "The learned potential PET-MAD began 18 scans and 40 guesses with the bonds half made, and refined the lowest, which it also tried at 24 other places. Another learned potential climbed from 32 copies of the lowest tops. DFT tried 2 of the lowest paths, and a lower one may exist. Moves between sites and conformers are taken to be faster than the step. One calculator jumped between all these structures, which is the likely cause of any warning on its trajectory's energy.", "known_errors": ["Against 15 barriers of small molecules on Ru, Rh, Ir and NiAl, derived from measurements (three are those of functionals that match molecular beams, one of them RPBE), the mean absolute error was 0.41 eV (46% of the mean size) in rev-vdW-DF2, 0.50 (55%) in r²SCAN+rVV10, 0.35 (39%) in optB88-vdW and 0.16 (18%) in RPBE. On average rev-vdW-DF2 put the 7 from the gas 0.56 eV (77%) too low, the 5 splittings on the surface 0.29 eV (31%) too low and the 3 recombinations 0.28 eV (22%) too high. In rev-vdW-DF2, 29 differences between them of over 0.2 eV (0.87 on average) were 58% off, and 86% had the right sign. So rev-vdW-DF2 missed our pass mark (0.2 eV and 25%, with differences under 50% off and 85% right in sign). RPBE met it. Trends between faces are barely tested. No measured case had a halogen, a precursor or a large ligand, or was on Mo or a silicide.", "In all 26 whole reactions that were checked against tabulated enthalpies (of metal halides, carbonyls and RuO₄), all four methods put the way from the gaseous precursor to the film too far uphill, by a mean 1.6 to 1.9 eV a molecule (47% to 57% of the mean size). Their spread doesn't show this error, and how it's shared among the steps is unknown.", "A random 162 steps were searched again on PET-MAD alone, about three times as hard and from another seed. In rev-vdW-DF2 its top was over 0.1 eV lower (about 14% of a typical barrier) in 24, and that much higher in 11. Only 10 of the lower ones were converged saddles that lead to the products, and those were at most 0.5 eV lower.", "As a test of the program alone, VASP made r²SCAN+rVV10 single points on the same structures for 1099 steps of smaller fragments without spin. Its barriers differed from our DFT code's by a mean 0.004 eV (0.6% of their mean size), and by at most 0.03."], "outcome": "On the lowest proposed path DFT couldn't converge this step's saddle, so the barrier is only an estimate, which may be too high or too low. The top is no stationary point: DFT relaxed it with its reacting coordinates held where PET-MAD's path was highest, and with springs on any other bond within the adsorbate that was about to part. ", "in_rev-vdW-DF2": {"apart": {"Ti(HCl)(NH)Cl3*": "Ti to 1 N and 4 Ti; Cl to 1 Ti (×3); N to 1 Ti", "Ti(NH)Cl3*": "Ti to 1 N and 4 Ti; Cl to 1 Ti (×3); N to 1 Ti"}, "at_the_top": {"bonds_to_the_slab_Å": {"Ti1–N(s)": [1.96], "Ti1–Ti(s)": [2.82, 3.03, 3.04, 3.14], "Cl4–Ti(s)": [2.52], "Cl5–Ti(s)": [2.51], "Cl6–Ti(s)": [2.51], "N7–Ti(s)": [2.0]}, "own_bonds_Å": {"Cl2–H3": 1.3, "Ti1–Cl4": 2.52, "Ti1–Cl5": 2.41, "Ti1–Cl6": 2.4, "Ti1–N7": 1.84, "N7–H8": 1.02}, "bader_charge_e": -1.11, "bader_charges_e": {"Ti1": 1.8, "Cl2": -0.33, "H3": 0.29, "Cl4": -0.69, "Cl5": -0.65, "Cl6": -0.65, "N7": -1.25, "H8": 0.37}, "work_function_eV": {"clean": 3.17, "with_it": 4.83}, "d_band_centre_of_the_bonded_atoms_when_clean_eV": 0.79, "largest_move_of_a_slab_atom_Å": 0.25, "wavenumbers_cm-1": "12i 19 56 89 100 110 158 164 174 186 194 207 236 249 270 324 332 347 439 452 601 691 2691 3410", "structure_Å": "Ti1 0.00 0.00 2.05; Cl2 -2.96 1.34 5.62; H3 -2.80 0.79 4.45; Cl4 -2.43 -0.50 2.51; Cl5 -0.62 2.29 2.48; Cl6 0.31 -2.34 2.48; N7 1.81 0.37 2.08; H8 2.54 0.52 2.78; Ti(s) -2.32 -0.45 -0.01; Ti(s) -0.60 2.14 -0.02; Ti(s) 1.98 0.41 0.09; Ti(s) 0.26 -2.19 -0.03; N(s) -0.16 -0.02 0.10"}}, "notes": ["HCl* has no energy, as it relaxed to Cl* + H*.", "In RPBE the top lies below the reactants or the products, so the barrier is only the rise to the higher of those."], "doubts": ["Some of these results are doubtful; see the notes after them."], "notes_on_the_results": {"doubts": ["No minimum was found for HCl on this face, so the barrier leaves out the products. With HCl as a gas they lie 0.31 eV above the reactants in rev-vdW-DF2, and 0.18 eV above this top, so freeing it takes at least that much more."]}, "run_times": ["a search for a fragment's poses with the learned potential PET-MAD (104 atoms): 746 s on 16 vCPUs (Intel Xeon).", "a search for a step's saddles with the learned potential PET-MAD (104 atoms): 2,684 s on 16 vCPUs (AMD EPYC).", "rev-vdW-DF2 search for a saddle and its ends in our DFT code, with the learned potential PET-MAD choosing the steps (104 atoms): 3,162 s on 16 vCPUs (Intel Xeon).", "rev-vdW-DF2 relaxation of a slab in our DFT code (96 atoms): 72 s on 16 vCPUs (Intel Xeon).", "rev-vdW-DF2 single point on a slab in our DFT code, with a search for lower electronic states, 3 runs (96 to 104 atoms): 53 to 423 s each on 16 vCPUs (AMD EPYC, Intel Xeon).", "r²SCAN+rVV10 single point on a slab in our DFT code, with a search for lower electronic states, 2 runs (96 to 104 atoms): 141 to 224 s each on 16 vCPUs (AMD EPYC).", "optB88-vdW single point on a slab in our DFT code, with a search for lower electronic states, 2 runs (96 to 104 atoms): 53 to 112 s each on 16 vCPUs (AMD EPYC, Intel Xeon).", "RPBE single point on a slab in our DFT code, with a search for lower electronic states, 2 runs (96 to 104 atoms): 46 to 125 s each on 16 vCPUs (AMD EPYC, Intel Xeon).", "searches for saddles and their ends with a learned potential, and not DFT (104 atoms): 40 s on one shared H100.", "rev-vdW-DF2 force constants of an adsorbate by finite differences in our DFT code, 2 runs (104 atoms): 617 to 694 s each on 16 vCPUs (Intel Xeon)."]}